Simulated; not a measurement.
{"series": "desorption of a group V dimer, as the reaction changes (crystal: Si; face: (001)-2×1; cover of the other sites: none; site: the two atoms of one dimer; top layers: one whole layer of the element that leaves)", "what_changes": "the reaction", "about": "These values are gathered from the members' own records, and the series may have further members that aren't given here. A pair of members is compared in the methods that have both. The methods disagree on it if two put it in opposite orders, each by more than any stated margin, and it's otherwise too close to tell if one is within that margin. Signs are counted likewise. A percentage is null where the mean size is within the margin. Agreement between methods doesn't show that they're right.", "quantities": [{"quantity": "the largest rise on the whole way from the reactants to the products, any desorption included, in eV", "methods_and_checks": ["Plane-wave PAW DFT on slabs in the DFT code, with no zero-point terms. A learned potential proposed the structures, r²SCAN+rVV10 converged them, and any other method is a single point on those. This sort of step hasn't been checked against measurements. Where 17 of our saddles' energies from the gas were set against experiments, mostly for small molecules on silicon and metals, r²SCAN+rVV10 was off by 0.38 eV on average (70% of their mean size), and too low in 16. On the same structures the error was 0.30 eV (55%) in rev-vdW-DF2, 0.28 eV (51%) in RPBE. RPBE has no dispersion term, so can put a state that dispersion binds, as it does a large adsorbed molecule, far too high. The methods' agreement is therefore also counted without it."], "members": [{"member": "2 As (top layer) → As₂(g) + a dimer vacancy, at the two atoms of one dimer (bare As and bare As)", "note": "No saddle was found. Its own record lists a doubt.", "r²SCAN+rVV10": 6.53, "HSE06-D3(BJ)": 6.96, "rev-vdW-DF2": 6.16, "RPBE": 5.42}, {"member": "2 Bi (top layer) → Bi₂(g) + a dimer vacancy, at the two atoms of one dimer (bare Bi and bare Bi)", "note": "No path was found."}, {"member": "2 P (top layer) → P₂(g) + a dimer vacancy, at the two atoms of one dimer (bare P and bare P)", "note": "No saddle was found. Its own record lists a doubt.", "r²SCAN+rVV10": 5.81, "HSE06-D3(BJ)": 6.1, "rev-vdW-DF2": 5.73, "RPBE": 5.02}, {"member": "2 Sb (top layer) → Sb₂(g) + a dimer vacancy, at the two atoms of one dimer (bare Sb and bare Sb)", "note": "No path was found."}], "agreement": {"margin": 0.03, "all methods but RPBE": {"on_each_member's_sign": {"agree": 2, "disagree": 0}, "on_each_pair's_order": {"agree": 1, "disagree": 0}}, "all methods": {"on_each_member's_sign": {"agree": 2, "disagree": 0}, "on_each_pair's_order": {"agree": 1, "disagree": 0}}, "HSE06-D3(BJ) against r²SCAN+rVV10": {"on_each_member's_sign": {"agree": 2, "disagree": 0}, "on_each_pair's_order": {"agree": 1, "disagree": 0}, "mean_difference": 0.36, "mean_absolute_difference_as_percent_of_the_mean_size": 5.8, "mean_absolute_difference_in_changes_between_members_as_percent_of_their_mean_size": 19.4}, "rev-vdW-DF2 against r²SCAN+rVV10": {"on_each_member's_sign": {"agree": 2, "disagree": 0}, "on_each_pair's_order": {"agree": 1, "disagree": 0}, "mean_difference": -0.225, "mean_absolute_difference_as_percent_of_the_mean_size": 3.6, "mean_absolute_difference_in_changes_between_members_as_percent_of_their_mean_size": 40.3}, "RPBE against r²SCAN+rVV10": {"on_each_member's_sign": {"agree": 2, "disagree": 0}, "on_each_pair's_order": {"agree": 1, "disagree": 0}, "mean_difference": -0.95, "mean_absolute_difference_as_percent_of_the_mean_size": 15.4, "mean_absolute_difference_in_changes_between_members_as_percent_of_their_mean_size": 44.4}}}, {"quantity": "the reaction energy, in eV", "methods_and_checks": ["Plane-wave PAW DFT on slabs in the DFT code, with no zero-point terms. A learned potential proposed the structures, r²SCAN+rVV10 converged them, and any other method is a single point on those. This sort of step hasn't been checked against measurements. Where 17 of our saddles' energies from the gas were set against experiments, mostly for small molecules on silicon and metals, r²SCAN+rVV10 was off by 0.38 eV on average (70% of their mean size), and too low in 16. On the same structures the error was 0.30 eV (55%) in rev-vdW-DF2, 0.28 eV (51%) in RPBE. RPBE has no dispersion term, so can put a state that dispersion binds, as it does a large adsorbed molecule, far too high. The methods' agreement is therefore also counted without it."], "members": [{"member": "2 As (top layer) → As₂(g) + a dimer vacancy, at the two atoms of one dimer (bare As and bare As)", "note": "Its own record lists a doubt.", "r²SCAN+rVV10": 6.53, "HSE06-D3(BJ)": 6.96, "rev-vdW-DF2": 6.16, "RPBE": 5.42}, {"member": "2 Bi (top layer) → Bi₂(g) + a dimer vacancy, at the two atoms of one dimer (bare Bi and bare Bi)", "note": "Its own record lists a doubt.", "r²SCAN+rVV10": 3.8, "HSE06-D3(BJ)": 4.79, "rev-vdW-DF2": 3.14, "RPBE": 1.85}, {"member": "2 P (top layer) → P₂(g) + a dimer vacancy, at the two atoms of one dimer (bare P and bare P)", "note": "Its own record lists a doubt.", "r²SCAN+rVV10": 5.81, "HSE06-D3(BJ)": 6.1, "rev-vdW-DF2": 5.73, "RPBE": 5.02}, {"member": "2 Sb (top layer) → Sb₂(g) + a dimer vacancy, at the two atoms of one dimer (bare Sb and bare Sb)", "note": "Its own record lists a doubt.", "r²SCAN+rVV10": 4.97, "HSE06-D3(BJ)": 5.84, "rev-vdW-DF2": 4.28, "RPBE": 3.15, "ωB97M-V": 5.62}], "agreement": {"margin": 0.03, "all methods but RPBE": {"on_each_member's_sign": {"agree": 4, "disagree": 0}, "on_each_pair's_order": {"agree": 6, "disagree": 0}}, "all methods": {"on_each_member's_sign": {"agree": 4, "disagree": 0}, "on_each_pair's_order": {"agree": 6, "disagree": 0}}, "HSE06-D3(BJ) against r²SCAN+rVV10": {"on_each_member's_sign": {"agree": 4, "disagree": 0}, "on_each_pair's_order": {"agree": 6, "disagree": 0}, "mean_difference": 0.645, "mean_absolute_difference_as_percent_of_the_mean_size": 12.2, "mean_absolute_difference_in_changes_between_members_as_percent_of_their_mean_size": 28.1}, "rev-vdW-DF2 against r²SCAN+rVV10": {"on_each_member's_sign": {"agree": 4, "disagree": 0}, "on_each_pair's_order": {"agree": 6, "disagree": 0}, "mean_difference": -0.45, "mean_absolute_difference_as_percent_of_the_mean_size": 8.5, "mean_absolute_difference_in_changes_between_members_as_percent_of_their_mean_size": 23.5}, "RPBE against r²SCAN+rVV10": {"on_each_member's_sign": {"agree": 4, "disagree": 0}, "on_each_pair's_order": {"agree": 6, "disagree": 0}, "mean_difference": -1.42, "mean_absolute_difference_as_percent_of_the_mean_size": 26.9, "mean_absolute_difference_in_changes_between_members_as_percent_of_their_mean_size": 46.4}}}]}